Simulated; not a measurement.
{"formula": "In4As3P", "space_group": "P-43m", "property": "barrier to an ion's migration", "of": {"ion": "In", "charge": 3, "mechanism": "interstitial", "path": "the easiest"}, "method": {"name": "r²SCAN+rVV10 in a supercell, on paths from nudged elastic bands in the learned potential PET-MAD", "program": "The DFT code, with UPET 0.3.1 and ASE 3.30 for the paths", "known_error": "For insulators' own interstitials we have compared only four barriers with measurements, and plain r²SCAN was 0.2 to 0.4 eV too low for F in three fluorites, and 0.06 for Ag in AgBr."}, "caution": "Some of these results are doubtful; see the notes after them.", "values": {"barrier_eV": null}, "structure": {"cell": {"a": 6.032}, "sites": [["In", "4e", 0.246, 0.246, 0.246], ["As", "3c", 0, 0.5, 0.5], ["P", "1a", 0, 0, 0]], "relaxed_in": "r²SCAN+rVV10", "starting_structure": "an ordered model of a disordered alloy, made by putting other elements into a structure from the Materials Project or the Crystallography Open Database and relaxing it with the learned potential PET-OMat"}, "ground_state": {"method": "r²SCAN+rVV10", "program": "dft", "energy_above_hull_meV_per_atom": 3, "magnetic_order": "none"}, "notes_on_the_results": {"notes": ["No barrier is given, since with the charge of In as a simple ion, the supercell of one of the interstitial's forms has no gap left, so either that isn't its charge or the supercell is too small.", "The search ran in the learned potential PET-MAD, in a supercell of 64 atoms that repeats every 12.1 Å, with the crystal's lattice held. The interstitial is made by adding In³⁺, against a uniform background charge. A real interstitial may take a lower charge than that.", "As the potential relaxes it in this supercell, without DFT, the interstitial can rest in several forms. Form A is at (0.25, 0.25, 0.75), with 1 P at 2.64 Å and 3 As at 2.69 Å. Form B, which is 0.07 eV higher, is at (0.50, 0.50, 0.50), with 4 In at 2.89 Å and 6 As at 3.04 Å. Form C, which is 0.32 eV higher, is at (0.00, 0.00, 0.50), with 2 P at 3.01 to 3.05 Å, 4 As at 3.06 Å and 4 In at 2.85 Å. In r²SCAN+rVV10, form A is the lowest, and form B is 0.37 eV higher.", "Energies are counted from the interstitial's lowest form, and the potential's values, in the same supercell, are in brackets. Those, and the lengths of the hops, come from structures that the potential relaxed and DFT didn't. The interstitial's hop calculated in r²SCAN+rVV10 is one from form A to form C, of 2.61 Å along ⟨111⟩, with its saddle at 0.87 eV (0.94).", "The potential's own energies, on structures that it relaxed and DFT didn't, give 0.94 eV in this supercell. Taken as they stand, DFT's give a path in all three directions at 0.88 eV. That figure fails a check, so it may be far off, and doesn't count as a value.", "In the supercell the potential has 0.94 eV for the saddle that limits its own easiest path, and on the same structures, with no atom moved, a second potential, PET-OMat, has 0.85 eV.", "The remaining notes are on the crystal's structure and ground state.", "In r²SCAN+rVV10, a gap as narrow as this crystal's is often half the real one, or less."]}, "run_times": {"this_property": ["The learned potential PET-MAD, relaxations and nudged elastic bands for an interstitial's hops (65 atoms, at least 4 paths, minima and saddles relaxed again with 257 atoms): 70 s on 16 vCPUs (Intel Xeon).", "The learned potential PET-MAD, finite-difference Hessian to precondition DFT's steps, 3 runs (65 atoms): 36 to 37 s each on 4 vCPUs (Intel Xeon), summing to 1.8 min.", "r²SCAN+rVV10 single point, 6 runs (65 atoms, 4 k-points, charged cell): 14 to 21 s each on 16 vCPUs (AMD EPYC), summing to 1.8 min.", "r²SCAN+rVV10 single point, 2 runs (65 atoms, 4 k-points, charged cell): 32 to 44 s each on 4 vCPUs (AMD EPYC).", "Together these used 60 vCPU-minutes."]}}